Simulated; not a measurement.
{"formula": "Ba2V2O7", "space_group": "P-1", "property": "orbital make-up of the electronic states", "method": {"name": "r²SCAN, with Löwdin's projections of the states", "program": "our DFT code", "known_error": "In our tests on 61 crystals, our DFT code and VASP agreed within 0.05 eV on a centre and 1 point on a share nine times in ten, but another choice of orbitals often changes a share by 10 to 60% of itself, and typically moves a centre by 0.1 eV, or by 0.3 for an early metal's d and 0.7 for a metal's p."}, "notes": ["Our DFT code projects the states on free atoms' orbitals, made orthogonal by Löwdin's method, and our own script averages over energy, so counts and shares are approximate.", "A shell's centre is the mean energy of the middle 80% of its filled states, over all its element's atoms, and its marks are the means around their 10% and 90% points. Its count includes its share of the bonds, so a formally empty shell has one too.", "What a shell has below the lowest energy that is counted, as in the 2s bands of N, O and F, is left out, so its count can be short.", "Energies are from the valence-band top, and states are counted down to −12 eV, or −17 for Ba 5p. A shell may have gaps between its marks, so its centre is a mean and needn't be a level. Weight in a distant band can pull a mark far out, and the centre too.", "The shares of the highest filled and the lowest empty state are means over any states that are degenerate with them. Those within 0.3 eV can differ, since a flatter band nearby can outweigh that state.", "The rest of the states lies in shells that aren't named, such as most elements' outer s, or in no orbital, as between the atoms. Most metals' empty p shells aren't projected on, so their neighbours' counts and shares take in part of that weight.", "The empty d shell of Ba is projected on for the shares, and not for the counts.", "The d shell of Ba is wide enough to take in part of the neighbours' states, so its weight in the filled states can be too high.", "These states are calculated without spin–orbit coupling, which would split Ba 5p.", "The remaining notes are on the crystal's structure and ground state.", "In our tests on thirteen oxides of pentavalent V, the gap in r²SCAN was from 13% narrower than the measured one to 30% wider, and more often wider."], "caution": "The crystal's structure or ground state is in some doubt; see the notes after the results.", "structure": {"cell": {"a": 7.337, "b": 7.343, "c": 13.572, "alpha": 80.78, "beta": 87.63, "gamma": 89.58}, "sites": [["Ba", "2i", 0.0863, 0.3308, 0.1576], ["Ba", "2i", 0.229, 0.741, 0.345], ["Ba", "2i", 0.3303, 0.2845, 0.8582], ["Ba", "2i", 0.3604, 0.8704, 0.6416], ["V", "2i", 0.1575, 0.8092, 0.0842], ["V", "2i", 0.172, 0.1962, 0.4134], ["V", "2i", 0.23, 0.4011, 0.6036], ["V", "2i", 0.433, 0.8026, 0.8942], ["O", "2i", 0.0049, 0.3233, 0.9541], ["O", "2i", 0.0078, 0.1196, 0.3478], ["O", "2i", 0.0563, 0.9517, 0.1535], ["O", "2i", 0.0911, 0.2853, 0.5249], ["O", "2i", 0.0935, 0.4419, 0.701], ["O", "2i", 0.2912, 0.6626, 0.1586], ["O", "2i", 0.2951, 0.3526, 0.3358], ["O", "2i", 0.2977, 0.9228, 0.9782], ["O", "2i", 0.2992, 0.6676, 0.8361], ["O", "2i", 0.3147, 0.0165, 0.4473], ["O", "2i", 0.3127, 0.598, 0.5393], ["O", "2i", 0.3975, 0.2603, 0.6536], ["O", "2i", 0.3973, 0.3173, 0.0477], ["O", "2i", 0.4803, 0.0331, 0.1957]], "relaxed_in": "r²SCAN", "starting_structure": "a calculated one from the Materials Project"}, "values": {"filled_shells": {"Ba 5p": {"electrons_per_atom": 5.9, "centre_eV": -9.83, "lower_mark_eV": -10.0, "upper_mark_eV": -8.9}, "V 3d": {"electrons_per_atom": 3.0, "centre_eV": -2.71, "lower_mark_eV": -3.6, "upper_mark_eV": -1.9}, "O 2p": {"electrons_per_atom": 4.9, "centre_eV": -1.71, "lower_mark_eV": -3.2, "upper_mark_eV": -0.3}}, "shares_within_0.3_eV_of_the_valence_band_top_percent": {"O 2p": 96, "Ba 5d": 2, "the rest": 2}, "shares_within_0.3_eV_of_the_conduction_band_bottom_percent": {"V 3d": 70, "O 2p": 23, "Ba 5d": 3, "the rest": 4}, "shares_of_the_highest_filled_state_percent": {"O 2p": 97, "the rest": 2}, "shares_of_the_lowest_empty_state_percent": {"V 3d": 71, "O 2p": 21, "Ba 5d": 5, "the rest": 3}}, "ground_state": {"method": "r²SCAN", "program": "our DFT code", "energy_above_hull_meV_per_atom": 0, "magnetic_order": "none"}, "notes_on_the_results": {"notes": ["The highest energy at which Ba 5p holds most of the states is −9.57 eV, and the next band begins 5.65 eV above that.", "The remaining notes are on the crystal's structure and ground state.", "Learned potentials relaxed some other structures of this formula and put them higher, and DFT didn't calculate them, so one may still be lower."]}, "run_times": {"this_property": ["Our DFT code, r²SCAN single point with density of states, 2 runs (44 atoms, 48 k-points, 320-point k-mesh for the density of states): 4.7 to 5.2 min each on 16 vCPUs (AMD EPYC).", "Of these, the runs added for the analysis of the shells used 75 vCPU-minutes.", "Of these, the runs added for the analysis of the band edges used 82 vCPU-minutes."]}}